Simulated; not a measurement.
{"formula": "Mn2CrF6", "space_group": "P4_2/mnm", "property": "band gap", "method": {"name": "HSE06, without phonons or spin–orbit coupling", "program": "dft", "known_error": "In our tests on 44 magnetic insulators of 3d metals, HSE06 missed the measured gap, mostly an edge of absorption, by 0.7 eV on average, and was usually too wide."}, "notes": ["Excitations within a partly filled d shell can absorb light far below this gap.", "The remaining notes are on the crystal's structure and ground state.", "r²SCAN+U can choose the wrong magnetic order, or give one to a crystal that really has none."], "caution": "The crystal's structure or ground state is in some doubt; see the notes after the results.", "values": {"band_gap_eV": 3.24, "gap_type": "direct", "valence_top_at": "Γ", "conduction_bottom_at": "Γ", "least_direct_gap_eV": 3.24, "sizes_of_the_largest_moments_within_atomic_spheres_μB": {"Mn": 4.23, "Cr": 3.17}}, "structure": {"cell": {"a": 4.79, "c": 10.18}, "sites": [["Mn", "4e", 0, 0, 0.3334], ["Cr", "2a", 0, 0, 0], ["F", "4f", 0.2955, 0.2955, 0], ["F", "8j", 0.305, 0.305, 0.3309]], "relaxed_in": "r²SCAN+U (U = 1.7 eV on Mn and 1 eV on Cr)", "starting_structure": "a calculated one from the Alexandria database"}, "ground_state": {"method": "r²SCAN+U", "program": "dft", "energy_above_hull_meV_per_atom": 25, "band_gap_eV": 1.73, "magnetic_order": "antiferromagnetic"}, "notes_on_the_results": {"notes": ["The valence bands are as high at M, to within 0.01 eV.", "The remaining notes are on the crystal's structure and ground state.", "The lowest calculated mixture of competing phases rests on the fitted energy of Cr, with which that metal's compounds are usually off by 0.1 eV for each of its atoms, and seldom by over 0.3. Alloys and other metal-rich compounds of Cr are left out in r²SCAN+U, and one of them might lower the mixture."]}, "run_times": {"this_property": ["HSE06 single point with band energies (18 atoms, 36 k-points, bands at 5 k-points, spin-polarised): 54 s on 16 vCPUs (AMD EPYC)."]}}